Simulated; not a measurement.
{"formula": "RbTlO2", "space_group": "R-3m", "property": "Seebeck coefficient against doping and temperature", "of": {"carriers": "electrons"}, "method": {"name": "Boltzmann equation at a constant relaxation time, on HSE06's bands with spin–orbit coupling, as our own script fitted them to its levels and r²SCAN's", "program": "The DFT code and BoltzTraP2 26.3.1", "known_error": "In our only tests with gaps over 1 eV in r²SCAN, on three oxides and TiCoSb, whose gaps reach 2.2 eV, it fell short of all 14 measured coefficients, typically by a third."}, "notes": ["BoltzTraP2 interpolated the bands from 415 k-points that symmetry leaves distinct, and misses further points near the edges by about 1 meV.", "Each mass is that of one parabolic band with as many electrons and the same conductivity or Seebeck coefficient.", "The values without an axis are for grains of all orientations side by side.", "While one sign of carrier conducts, the coefficient depends on how the relaxation time changes with energy, and not on its length. The second set of values has scattering in proportion to the density of states, which in doped crystals missed measurements by more, nearly always falling short, and sometimes had the wrong sign.", "The highest power factor is sought among the dopings of 10¹⁷ to 10²¹ per cm³ that give the coefficient the carriers' own sign, and leave the Fermi level within 0.5 eV of the gap.", "Doping only moves the Fermi level in the static crystal's bands, which is crude at 10²¹ per cm³. Phonon drag and polarons are left out, and whether the crystal can be so doped or so heated isn't calculated.", "The remaining notes are on the crystal's structure and ground state.", "The gap in r²SCAN is typically 20 to 30% too narrow, by our tests."], "caution": "Some of these results are doubtful; see the notes after them.", "values": {"net_doping_per_cm3": [1e+18, 1e+19, 1e+20, 1e+21], "seebeck_coefficient_microvolt_per_K": {"300 K": [-342, -159, -44, null], "600 K": [-432, -239, -85, null], "900 K": [-486, -291, -121, null]}, "seebeck_coefficient_with_scattering_by_density_of_states_microvolt_per_K": {"300 K": [-291, -119, -23, null], "600 K": [-381, -191, -49, null], "900 K": [-432, -238, -75, null]}, "seebeck_coefficient_by_axis_microvolt_per_K": {"a": {"300 K": [-342, -159, -45, null], "600 K": [-433, -240, -86, null], "900 K": [-488, -293, -122, null]}, "c": {"300 K": [-340, -158, -42, null], "600 K": [-429, -237, -82, null], "900 K": [-482, -287, -115, null]}}, "conductivity_over_relaxation_time_1e18_per_ohm_m_s": {"300 K": [0.09, 0.89, 8.0, null], "600 K": [0.087, 0.86, 7.8, null], "900 K": [0.083, 0.82, 7.6, null]}, "conductivity_over_relaxation_time_by_axis_1e18_per_ohm_m_s": {"a": {"300 K": [0.098, 0.97, 8.8, null], "600 K": [0.094, 0.94, 8.6, null], "900 K": [0.091, 0.9, 8.4, null]}, "c": {"300 K": [0.075, 0.74, 6.4, null], "600 K": [0.071, 0.7, 6.2, null], "900 K": [0.067, 0.66, 5.9, null]}}, "fermi_level_above_the_conduction_band_bottom_eV": {"300 K": [-0.04, 0.04, 0.24, null], "600 K": [-0.13, 0.0, 0.23, null], "900 K": [-0.24, -0.06, 0.21, null]}, "conductivity_mass_in_electron_masses": {"300 K": [0.31, 0.32, 0.35, null], "600 K": [0.33, 0.33, 0.36, null], "900 K": [0.34, 0.34, 0.37, null]}, "seebeck_mass_in_electron_masses": {"300 K": [0.31, 0.31, 0.32, null], "600 K": [0.31, 0.31, 0.32, null], "900 K": [0.31, 0.32, 0.33, null]}, "highest_power_factor_over_relaxation_time_1e10_W_per_m_K2_s": {"300 K": 2.3, "600 K": 6.2, "900 K": 11}, "doping_at_that_power_factor_per_cm3": {"300 K": 1e+19, "600 K": 4e+19, "900 K": 8e+19}, "seebeck_coefficient_at_that_power_factor_microvolt_per_K": {"300 K": -133, "600 K": -137, "900 K": -137}, "gap_of_these_bands_eV": 2.02}, "structure": {"cell": {"a": 3.484, "c": 19.192}, "sites": [["Rb", "3a", 0, 0, 0], ["Tl", "3b", 0, 0, 0.5], ["O", "6c", 0, 0, 0.2281]], "relaxed_in": "r²SCAN", "starting_structure": "a calculated one from the Materials Project"}, "ground_state": {"method": "r²SCAN", "program": "dft", "energy_above_hull_meV_per_atom": 0, "magnetic_order": "none"}, "notes_on_the_results": {"notes": ["The bands are r²SCAN's, corrected by a fit to HSE06's own levels at 64 k-points. Near the edges the fit misses a point that is left out of it by about 2 meV, on average.", "The bands have a gap of 2.02 eV, against a gap of 1.27 eV in r²SCAN with spin–orbit coupling.", "Within 0.3 eV of their bottom, the conduction bands have minima at Γ (one valley).", "A null Seebeck coefficient at one doping is where the Fermi level would lie over 0.5 eV beyond the gap, which wasn't calculated."]}, "run_times": {"this_property": ["r²SCAN+SOC single point with band energies, 5 runs (4 atoms, 196 k-points): from 9 s (bands at 16 k-points) to 15 s (bands at 98 k-points) on 4 vCPUs, summing to 59 s.", "r²SCAN+SOC single point with band energies (4 atoms, 196 k-points, bands at 185 k-points): 7 s on 16 vCPUs (AMD EPYC).", "Gaussian-process model of a hybrid's correction to the bands, 3 runs: 1 to 2 s each on 4 vCPUs (AMD EPYC), summing to 4 s.", "HSE06+SOC single point with band energies, 2 runs (4 atoms, 108 k-points, light settings): 30 s (bands at 20 k-points) and 33 s (bands at 28 k-points) on 16 vCPUs (AMD EPYC).", "BoltzTraP2, band interpolation and Boltzmann transport (4 atoms, 6 bands, 415 irreducible k-points): 7 s on 4 vCPUs (AMD EPYC).", "BoltzTraP2, band interpolation and search for valleys (4 atoms, 6 bands, 415 irreducible k-points): 4 s on 4 vCPUs (AMD EPYC).", "Together these used 24 vCPU-minutes."]}}